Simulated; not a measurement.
{"formula": "Rb2Cd(SeO3)2", "space_group": "R-3m", "property": "point defect", "of": {"defect": "Li on Cd's site"}, "method": {"name": "r²SCAN supercell at one k-point, searched from several starting structures in PBEsol, relaxed in VASP, given its energies by single points in our DFT code, corrected for its size, and set against HSE06's band edges", "program": "VASP 6.6.1 for the supercells' structures, with our DFT code for their energies, our DFT code for the band edges and the permittivity, and pydefect 0.10.1 for the correction", "known_error": "Twenty-four acceptors' levels were 0.26 eV from measured ones on average, and mostly too deep, and localised holes were up to 0.8 eV too deep; formation energies were 0.5 eV off for Schottky and Frenkel pairs, nearly all in halides, and a like calculation of neutral oxygen vacancies was 0.8 eV off. All those tests but the oxygen vacancies' had VASP's energies for the supercells, and not our DFT code's. The cells weren't relaxed again in our DFT code, which would usually change the energies only slightly. A capture's relaxation and emission peak are more sensitive to that."}, "notes": ["Charges from +3 to −1 were calculated, in a supercell of 66 atoms whose images lie 11.0 Å apart. There, at one mean-value k-point, away from Γ, VASP relaxed 15 defect structures with PBEsol, and then, with r²SCAN, the best at each charge that the defect held. A relaxation stops, often at its first step in the second functional, once it is predicted to gain under 4 meV more in the first or 8 meV in the second, and that gain is counted. One that runs out of steps may have up to 50 meV left. The size correction (after Kumagai and Oba) uses a static permittivity of 5.0 to 9.0 by axis.", "The remaining notes are on the crystal's structure and ground state.", "The gap in r²SCAN is typically 20 to 30% too narrow, by our tests."], "caution": "Some of these results are doubtful; see the notes after them.", "structure": {"cell": {"a": 5.756, "c": 19.718}, "sites": [["Rb", "6c", 0, 0, 0.1968], ["Cd", "3a", 0, 0, 0], ["Se", "6c", 0, 0, 0.3732], ["O", "18h", 0.1546, 0.8454, 0.5903]], "relaxed_in": "r²SCAN", "starting_structure": "a measured one from the Crystallography Open Database"}, "values": {"host_band_gap_eV": 5.45, "stable_charges": [0, -1], "further_charges_may_be_stable": true, "transition_levels": [{"charges": "0/-1", "above_valence_band_eV": 1.16, "below_conduction_band_eV": 4.29, "kind": "hole localised at the defect"}], "formation_energy_with_fermi_level_at_valence_band_top_eV": {"+1": null, "0": 1.63, "-1": 2.79}, "formation_energy_with_fermi_level_in_mid_gap_eV": 0.07, "growth_for_these_energies": {"favours_the_defect": "most", "chemical_potentials_from_elements_at_0_K_eV": {"Li": -3.29, "Cd": -2.28}, "in_equilibrium_with": ["solid Li₂SeO₃ (structure by analogy)", "solid Rb₂Se₂O₅ from Alexandria", "solid Rb₂SeO₄ from the Materials Project"]}, "unpaired_electrons": {"0": 1, "-1": 0}, "capture_of_a_carrier": {"charge_before": 0, "captures": "electron", "zero_phonon_line_eV": 4.29, "relaxation_energy_eV": 1.26, "mean_phonon_energy_meV": 52, "huang_rhys_factor": 24.3, "classical_barrier_to_nonradiative_capture_eV": 1.82, "emission_peak_if_radiative_eV": 3.03, "emission_width_at_300_K_eV": 0.69}}, "ground_state": {"method": "r²SCAN", "program": "our DFT code", "energy_above_hull_meV_per_atom": 0, "magnetic_order": "none"}, "notes_on_the_results": {"notes": ["Aligned by the mean electrostatic potential, HSE06's valence-band top lies 0.63 eV below r²SCAN's, and its conduction-band bottom 0.37 eV above r²SCAN's, whose gap is 4.44 eV with the supercell's settings. Unless it is said below, a deep level stays put while those edges move, so its depth changes by that edge's shift.", "The formation energies and levels are from single points in our DFT code with r²SCAN, at the same k-point, on the structures that VASP relaxed: the perfect cell's and the defect's at charges of +1, 0 and −1, and also as the trapped hole distorts it. The elements' energies are our DFT code's too, as the chemical potentials are. The structures, the spins, the orbitals that decide which states count and the relaxation that follows a capture are VASP's. So are r²SCAN's own gap and band edges above, and the energy by which the perfect crystal traps a carrier, which therefore compares only roughly with the energies here.", "At the level (0/−1) the hole is localised on a pair of O that were 2.69 Å apart. Its energy is taken from the orbital that it empties, in the distorted cell with that orbital filled, since r²SCAN would spread it out, and moves with the valence-band top from r²SCAN to HSE06. It isn't known whether the defect can turn positive, since no starting structure put a second hole into the first one's distortion.", "At a charge of −1, it has 6 O at 2.28 to 2.32 Å, where Cd had 6 O at 2.33 Å. At a charge of 0 the defect has the localised hole. It is shared by two O, which close from 2.69 to 2.36 Å and hold 57% and 33% of its orbital.", "At a charge of 0 the defect can capture an electron from the conduction-band bottom, which frees 4.29 eV. The atoms then move, by 3.8 amu^½ Å in mass-weighted distance, and give 1.26 eV to phonons, so the emission peaks at 3.03 eV. Of that relaxation, 0.33 eV is the correction for the cell's size, mostly for the ions' polarisation beyond it. The motion and its forces are only those within the cell. By the forces that set off that motion, the phonons' mean energy is 52 meV, and so the Huang–Rhys factor is 24. That makes the band 0.60 eV wide at half its height in the cold, and 0.69 eV at 300 K. The two states' parabolas cross 1.8 eV up, which is the classical barrier to capture without light. Any error in HSE06's gap passes into these energies. Stiff modes rule the phonons' mean energy, so the Huang–Rhys factor is a lower bound. The electron is taken from its band's edge, though by this method it first traps itself in this crystal, by 0.82 eV, which would lower the zero-phonon line by as much. In our tests in GaN, this method's emission peaks were 0.15 to 0.9 eV too low.", "By this method a hole also traps itself in the perfect crystal, by 0.88 eV, so no more than the rest of its depth binds it to the defect.", "O₂ is taken as no richer than at 1000 K and 1 bar, and all else is at 0 K. With the Fermi level less than 2.65 eV below the conduction-band bottom its energy is below zero, so it would form until it had pushed the Fermi level back.", "Only the nearest neighbours are listed, so longer bonds may be left out. HSE06 often makes so wide a gap too narrow, by a few tenths of an eV or, in the widest, by over 2 eV, so levels may lie further from one edge or both than is given, and one just inside the true gap may be missed. The edges' error also passes into the formation energies of charged states, and of those with a shallow or localised carrier.", "With two or more holes, this defect may have a lower structure than the search found, since two O atoms can then bond, and not every pair was tried. So the values that this is likeliest to change aren't given, and the others are for the structures that were found."]}, "run_times": {"this_property": ["Our DFT code, r²SCAN single point (11 atoms, 4×4×4 k-mesh): 9 s on 4 vCPUs (Intel Xeon).", "Our DFT code, HSE06 single point with band energies (11 atoms, 36 k-points, bands at 3 k-points): 24 s on 16 vCPUs (Intel Xeon).", "Our DFT code, r²SCAN single point with band energies (11 atoms, 108 k-points, bands at 4 k-points): 11 s on 4 vCPUs (Intel Xeon).", "Our DFT code, r²SCAN DFPT Γ-point phonons, permittivity and Born charges with their ground state (11 atoms, 4×4×4 k-mesh, further k-points of its own for the field's response): 36 s on 16 vCPUs (Intel Xeon).", "pydefect, finite-size charge corrections, 20 runs: 2 to 5 s each on 4 vCPUs, summing to 51 s.", "Our DFT code, r²SCAN single point, 5 runs (66 atoms, 1 k-point): from 46 s (charged cell) to 2.0 min (spin-polarised) on 4 vCPUs (Intel Xeon), summing to 5.5 min.", "Our DFT code, r²SCAN single point with band energies (11 atoms, 108 k-points, bands at 16 k-points): 18 s on 4 vCPUs (Intel Xeon).", "Its runs, timed or not, include those on the perfect crystal, and any on an element, but not those behind its hull of competing phases."]}}